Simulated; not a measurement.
{"series": "CH2C(CH2)NCH*, on the clean faces of conductors", "what_changes": "the face", "about": "These values are gathered from the members' own records, and the series may have further members that aren't given here. A pair of members is compared in the methods that have both. The methods disagree on it if two put it in opposite orders, each by more than any stated margin, and it's otherwise too close to tell if one is within that margin. Signs are counted likewise. A percentage is null where the mean size is within the margin. Agreement between methods doesn't show that they're right.", "quantities": [{"quantity": "the energy of 4 CH4(g) + NH3(g) → CH2C(CH2)NCH* + 7 H2(g), in eV", "methods_and_checks": ["Plane-wave PAW DFT. rev-vdW-DF2 made the structures and vibrations, from starts that learned potentials proposed, and r²SCAN+rVV10, optB88-vdW and RPBE are single points on those structures. optB88-vdW is close kin to rev-vdW-DF2, so their agreement shows little, and RPBE has no dispersion, so it binds large fragments too weakly. A star marks what is adsorbed. Each fragment is alone in its cell on a clean face, where a film that grows is crowded and rough. Energies are electronic, with no zero-point energy unless they say so. Against 9 binding energies of H, O and small molecules on Ru, Rh and Ir, derived from measurements, the mean absolute error was 0.33 eV (29% of the mean size) in rev-vdW-DF2, 0.49 (43%) in r²SCAN+rVV10, 0.33 (29%) in optB88-vdW and 0.29 (25%) in RPBE. In rev-vdW-DF2, all of them were too strong. RPBE's error is mostly that of NH₃ and two alkanes, which it binds too weakly or not at all. In rev-vdW-DF2, 7 differences between them of over 0.2 eV (0.61 on average) were 25% off, and 100% had the right sign. So rev-vdW-DF2 missed our pass mark (0.2 eV and 25%, with differences under 50% off and 85% right in sign). Trends between faces are barely tested. No measured case had a halogen, a precursor or a large ligand, or was on Mo or a compound."], "members": [{"member": "CoSi₂(111)", "rev-vdW-DF2": 4.67, "r²SCAN+rVV10": 5.04, "optB88-vdW": 4.65, "RPBE": 6.4}, {"member": "NiSi(010)", "rev-vdW-DF2": 3.62, "r²SCAN+rVV10": 3.95, "optB88-vdW": 3.58, "RPBE": 5.47}], "agreement": {"margin": 0.05, "all methods but RPBE": {"on_each_member's_sign": {"agree": 2, "disagree": 0}, "on_each_pair's_order": {"agree": 1, "disagree": 0}}, "all methods": {"on_each_member's_sign": {"agree": 2, "disagree": 0}, "on_each_pair's_order": {"agree": 1, "disagree": 0}}, "r²SCAN+rVV10 against rev-vdW-DF2": {"on_each_member's_sign": {"agree": 2, "disagree": 0}, "on_each_pair's_order": {"agree": 1, "disagree": 0}, "mean_difference": 0.35, "mean_absolute_difference_as_percent_of_the_mean_size": 8.4, "mean_absolute_difference_in_changes_between_members_as_percent_of_their_mean_size": 3.8}, "optB88-vdW against rev-vdW-DF2": {"on_each_member's_sign": {"agree": 2, "disagree": 0}, "on_each_pair's_order": {"agree": 1, "disagree": 0}, "mean_difference": -0.03, "mean_absolute_difference_as_percent_of_the_mean_size": 0.7, "mean_absolute_difference_in_changes_between_members_as_percent_of_their_mean_size": 1.9}, "RPBE against rev-vdW-DF2": {"on_each_member's_sign": {"agree": 2, "disagree": 0}, "on_each_pair's_order": {"agree": 1, "disagree": 0}, "mean_difference": 1.79, "mean_absolute_difference_as_percent_of_the_mean_size": 43.2, "mean_absolute_difference_in_changes_between_members_as_percent_of_their_mean_size": 11.4}}}]}